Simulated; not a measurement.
{"formula": "Ca3PN", "space_group": "Pm-3m", "property": "Seebeck coefficient against doping and temperature", "of": {"carriers": "electrons"}, "method": {"name": "Boltzmann equation at a constant relaxation time, on r²SCAN's bands with spin–orbit coupling", "program": "The DFT code and BoltzTraP2 26.3.1"}, "notes": ["BoltzTraP2 interpolated the bands from 56 k-points that symmetry leaves distinct, and misses further points near the edges by about 1 meV.", "Each mass is that of one parabolic band with as many electrons and the same conductivity or Seebeck coefficient.", "While one sign of carrier conducts, the coefficient depends on how the relaxation time changes with energy, and not on its length. The second set of values has scattering in proportion to the density of states, which in doped crystals missed measurements by more, nearly always falling short, and sometimes had the wrong sign.", "The highest power factor is sought among the dopings of 10¹⁷ to 10²¹ per cm³ that give the coefficient the carriers' own sign, and leave the Fermi level within 0.5 eV of the gap.", "Doping only moves the Fermi level in the static crystal's bands, which is crude at 10²¹ per cm³. Phonon drag and polarons are left out, and whether the crystal can be so doped or so heated isn't calculated.", "The remaining notes are on the crystal's structure and ground state.", "A real form can lie above another if it is made at high pressure or temperature. DFT can also misrank two forms, as r²SCAN puts rutile above anatase, and hcp Co above bcc.", "The gap in r²SCAN is typically 20 to 30% too narrow, by our tests."], "caution": "Some of these results are doubtful; see the notes after them.", "values": {"net_doping_per_cm3": [1e+18, 1e+19, 1e+20, 1e+21], "seebeck_coefficient_microvolt_per_K": {"300 K": [-443, -250, -90, -24], "600 K": [-535, -339, -158, -49], "900 K": [-586, -395, -207, -72]}, "seebeck_coefficient_with_scattering_by_density_of_states_microvolt_per_K": {"300 K": [-391, -201, -55, -9], "600 K": [-480, -284, -110, -20], "900 K": [-530, -336, -152, -33]}, "conductivity_over_relaxation_time_1e18_per_ohm_m_s": {"300 K": [0.069, 0.69, 6.4, 49], "600 K": [0.065, 0.64, 6.1, 48], "900 K": [0.061, 0.6, 5.8, 47]}, "undoped_seebeck_coefficient_microvolt_per_K": {"600 K": -74, "900 K": -59}, "undoped_seebeck_coefficient_with_scattering_by_density_of_states_microvolt_per_K": {"600 K": -222, "900 K": -188}, "undoped_conductivity_over_relaxation_time_1e18_per_ohm_m_s": {"600 K": 9.5e-05, "900 K": 0.0069}, "undoped_carriers_of_each_sign_per_cm3": {"600 K": 790000000000000.0, "900 K": 6.2e+16}, "fermi_level_above_the_conduction_band_bottom_eV": {"300 K": [-0.07, 0.0, 0.11, 0.44], "600 K": [-0.19, -0.07, 0.08, 0.43], "900 K": [-0.34, -0.16, 0.05, 0.42]}, "conductivity_mass_in_electron_masses": {"300 K": [0.41, 0.41, 0.44, 0.58], "600 K": [0.44, 0.44, 0.46, 0.59], "900 K": [0.47, 0.47, 0.49, 0.6]}, "seebeck_mass_in_electron_masses": {"300 K": [0.68, 0.68, 0.69, 0.81], "600 K": [0.69, 0.69, 0.71, 0.82], "900 K": [0.72, 0.72, 0.73, 0.83]}, "highest_power_factor_over_relaxation_time_1e10_W_per_m_K2_s": {"300 K": 5.7, "600 K": 15, "900 K": 28}, "doping_at_that_power_factor_per_cm3": {"300 K": 5e+19, "600 K": 1e+20, "900 K": 3e+20}, "seebeck_coefficient_at_that_power_factor_microvolt_per_K": {"300 K": -132, "600 K": -133, "900 K": -129}, "gap_of_these_bands_eV": 1.13}, "structure": {"cell": {"a": 4.699}, "sites": [["Ca", "3c", 0, 0.5, 0.5], ["P", "1a", 0, 0, 0], ["N", "1b", 0.5, 0.5, 0.5]], "relaxed_in": "r²SCAN", "starting_structure": "a calculated one from the Materials Project"}, "ground_state": {"method": "r²SCAN", "program": "dft", "energy_above_hull_meV_per_atom": 28, "magnetic_order": "none"}, "notes_on_the_results": {"notes": ["The bands have a gap of 1.13 eV, against a gap of 1.14 eV without spin–orbit coupling.", "Within 0.3 eV of their bottom, the conduction bands have minima at Γ (one valley, shared by 2 bands).", "The undoped values hang on the gap, and the coefficient above all on the assumption that electrons and holes have the same relaxation time. At 600 and 900 K they hold only for a perfect crystal, since a real one's defects can outnumber so few carriers. At 600 K the coefficient can be tens of μV/K off, since the sums count no state over 18 kT from the Fermi level. At 300 K the gap is too wide for the sums to give them.", "The remaining notes are on the crystal's structure and ground state.", "The crystal lies 28 meV per atom above another structure of this formula, one built by analogy with a form of Ca₃AsN, in space group Pnma."], "on_the_method": {"known_error": "In our only tests with gaps over 1 eV in r²SCAN, on three oxides and TiCoSb, whose gaps reach 2.2 eV, it fell short of all 14 measured coefficients, typically by a third."}}, "run_times": {"this_property": ["r²SCAN+SOC single point with band energies, 3 runs (5 atoms, 5×5×5 k-mesh): from 12 s (bands at 17 k-points) to 16 s (bands at 31 k-points) on 4 vCPUs (AMD EPYC), summing to 41 s.", "BoltzTraP2, band interpolation and Boltzmann transport (5 atoms, 9 bands, 56 irreducible k-points): 4 s on 4 vCPUs (AMD EPYC).", "BoltzTraP2, band interpolation and search for valleys (5 atoms, 9 bands, 56 irreducible k-points): 2 s on 4 vCPUs (AMD EPYC).", "Together these used 3.1 vCPU-minutes."]}}